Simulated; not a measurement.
{"formula": "MgCo4O8", "space_group": "R3m", "property": "refractive index and optical absorption", "method": {"name": "r²SCAN+U by independent particles, moved to HSE06's gap, without excitons, local fields, phonons or spin–orbit coupling", "program": "dft", "known_error": "We have no test on magnets, and in our tests on 54 other crystals with direct gaps over 1.2 eV, it missed the refractive index measured below the gap by 3% on average."}, "notes": ["In a magnet one shift for all transitions is crude, and those within an ion's own shell, which colour many such crystals, are missing.", "The onsets share the error of HSE06's gap. In our tests on 44 magnetic insulators of 3d metals, HSE06 missed the measured gap, mostly an edge of absorption, by 0.7 eV on average, and was usually too wide.", "The remaining notes are on the crystal's structure and ground state.", "In our tests on oxides, the gap in r²SCAN with a U missed measured ones by 0.5 eV on average, and was about as often too wide as too narrow.", "r²SCAN+U can choose the wrong magnetic order, or give one to a crystal that really has none."], "caution": "The crystal's structure or ground state is in some doubt; see the notes after the results.", "structure": {"cell": {"a": 5.654, "c": 14.442}, "sites": [["Mg", "3a", 0, 0, 0], ["Co", "3a", 0, 0, 0.3773], ["Co", "9b", 0.1633, 0.8367, 0.8347], ["O", "3a", 0, 0, 0.2394], ["O", "3a", 0, 0, 0.7655], ["O", "9b", 0.1514, 0.8486, 0.0953], ["O", "9b", 0.1826, 0.8174, 0.568]], "relaxed_in": "r²SCAN+U (U = 2.3 eV on Co)", "starting_structure": "a calculated one from the Materials Project"}, "values": {"refractive_index_at_long_wavelengths": 2.72, "electronic_permittivity": 7.4, "refractive_index_at_589_nm": 3.47, "refractive_index_at_589_nm_by_polarisation": {"across c": 3.7, "along c": 2.96}, "birefringence_at_long_wavelengths": 0.318, "birefringence_at_589_nm": 0.735, "abbe_number": null, "onset_of_direct_absorption_at_1_per_μm_eV": 2.15, "onset_above_band_gap_eV": 0.22, "onset_of_direct_absorption_at_10_per_μm_eV": 2.26, "direct_absorption_at_589_nm_per_μm": 0.73, "efficiency_of_an_ideal_solar_cell_0.5_μm_thick_by_direct_absorption_percent": 18.9}, "ground_state": {"method": "r²SCAN+U", "program": "dft", "energy_above_hull_meV_per_atom": 132, "magnetic_order": "antiferromagnetic"}, "notes_on_the_results": {"notes": ["Every transition is moved up by 0.64 eV, which makes the least direct gap 1.92 eV, as in HSE06. That is also its band gap.", "The transition across r²SCAN+U's least direct gap is forbidden or nearly so: its Kane energy 2|p|²/m is under 0.01 eV. The first transition at that point whose mean Kane energy is 1 eV or more lies 2.33 eV higher.", "Some polarisation reaches 1 per μm at 2.11 eV, and at 2.23 eV all of them do, a spread of 0.12 eV. By axis, it is first reached at 2.11 eV across c and 2.23 eV along c.", "Up to 9 eV, the mean ε₂, smoothed by 0.1 eV, has peaks of 7.3 at 2.4 eV and 9.9 at 3.8 eV.", "Light of 589 nm lies above the direct gap, so the index there is the real part of a complex one, which we haven't tested and which can change fast with the wavelength. The mean index doesn't rise from 656 nm to 486, where it is 3.18 and 2.86, so it has no Abbe number.", "Sunlight (AM1.5G) offers 16.4 mA/cm² above the band gap of 1.92 eV, of which a film 500 nm thick on a mirror, with no reflection at its front, absorbs 12.7. With only the radiative loss of a perfect absorber with that gap, a film's efficiency would be 18.9%.", "The remaining notes are on the crystal's structure and ground state.", "Another structure of this formula, one from the Materials Project in space group C2, lies 38 meV per atom below the crystal."]}, "run_times": {"this_property": ["HSE06 single point with band energies (26 atoms, 32 k-points, bands at 1 k-point, spin-polarised): 73 s on 16 vCPUs (AMD EPYC).", "r²SCAN+U single point with independent-particle optics (26 atoms, 200 k-points, 231 bands, k·p interpolation between the k-points, spin-polarised): 2.2 min on 16 vCPUs (AMD EPYC).", "r²SCAN+U single point with independent-particle optics (26 atoms, 200 k-points, 1 k-point for the optics, 72 empty bands, spin-polarised): 95 s on 16 vCPUs (AMD EPYC).", "Together these used 80 vCPU-minutes."]}}